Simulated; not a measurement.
{"formula": "AgPtF6", "space_group": "C2/c", "property": "effective masses", "method": {"name": "r²SCAN without spin–orbit coupling or phonons, as the bare bands' conductivity masses, averaged over each edge's carriers at 300 K", "program": "The DFT code and BoltzTraP2 26.3.1"}, "notes": ["A carrier's mass is the harmonic mean over directions.", "The distance to the next band is the least at one k-point, among the states within 0.1 eV of the edge.", "The moments are held in their order, which a real crystal may have lost at 300 K. Another order, even of nearly the same energy, can halve or double a heavy mass.", "Values are capped at 50 mₑ. A heavier mass is only rough, and the interpolation's noise can make it far too light.", "The remaining notes are on the crystal's structure and ground state.", "r²SCAN can choose the wrong magnetic order, or give one to a crystal that really has none."], "caution": "Some of these results are doubtful; see the notes after them.", "values": {"electron_mass_mₑ": 8.3, "electron_masses_by_direction_mₑ": {"at 20° from [101]": 3.1, "at 18° from [10−1]": "over 50", "along b": "over 50"}, "electron_density_of_states_mass_mₑ": 11, "effective_density_of_conduction_states_at_300_K_per_cm3": 9.3e+20, "distance_to_the_next_conduction_band_of_its_spin_eV": 0.0, "hole_mass_mₑ": 4.7, "hole_masses_by_direction_mₑ": {"at 21° from [10−1]": 2.7, "at 17° from [101]": 4.8, "along b": 16}, "hole_density_of_states_mass_mₑ": 4.5, "effective_density_of_valence_states_at_300_K_per_cm3": 2.4e+20, "distance_to_the_next_valence_band_of_its_spin_eV": 0.01}, "structure": {"cell": {"a": 4.937, "b": 8.84, "c": 9.95, "beta": 95.88}, "sites": [["Ag", "4e", 0, 0.3196, 0.25], ["Pt", "4a", 0, 0, 0], ["F", "8f", 0.1266, 0.1581, 0.8881], ["F", "8f", 0.1639, 0.1459, 0.3872], ["F", "8f", 0.1661, 0.4964, 0.88]], "relaxed_in": "r²SCAN", "starting_structure": "a calculated one from the Alexandria database"}, "ground_state": {"method": "r²SCAN", "program": "dft", "energy_above_hull_meV_per_atom": 8, "magnetic_order": "antiferromagnetic", "kind_of_order_is_decided_in_this_method": false}, "notes_on_the_results": {"notes": ["Electrons: 3.06 mₑ at 20° from [101], 56 at 18° from [10−1] and 68 along b, with a harmonic mean of 8.34. Their density-of-states mass, with all bands and valleys, is 11.1 mₑ. At the edge's own wavevector, the next band of its spin lies 0.12 eV higher. Among the states within 0.1 eV of the edge, that vertical distance falls to zero.", "The gap of these bands, 0.20 eV, is well under HSE06's, 1.56, so their edges may be other states than the real ones, or have other shapes.", "The magnetic cell is twice as large as the crystal's primitive cell. That folds the bands, so the next band can be the same one, brought from another wavevector.", "The remaining notes are on the crystal's structure and ground state.", "The crystal's relaxation began in space group P-31c with 16 atoms in the primitive cell, and didn't keep that symmetry.", "The crystal lies 8 meV per atom above another structure of this formula, one built by analogy with a form of CuPtF₆, in space group P-1.", "The magnetic order is undecided, since the states that were compared may fill their orbitals differently.", "Against the structure on which the magnetic orders were first compared, the lowest one's relaxation strains the crystal by up to 6.1% and shifts atoms by up to 0.16 Å.", "The ground state's band edges weren't searched for again with spin–orbit coupling, so its gap with that may be too wide.", "Without a U, the gap in r²SCAN of a compound with moments on an open d shell can be several times too narrow."], "on_the_method": {"known_error": "We have no test on magnets or on bands as narrow as its electrons' and holes', whose masses depend strongly on the functional, and whose real carriers often hop as small polarons."}}, "run_times": {"this_property": ["r²SCAN single point with band energies, 7 runs (32 atoms, 250 k-points, spin-polarised): from 51 s (bands at 48 k-points) to 1.8 min (bands at 160 k-points) on 16 vCPUs (AMD EPYC), summing to 10 min.", "BoltzTraP2, band interpolation and Boltzmann transport (32 atoms, 20 bands, 398 irreducible k-points): 8 s on 4 vCPUs (AMD EPYC).", "Together these used 2.7 vCPU-hours."]}}